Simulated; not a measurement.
{"property": "capture of carriers at a defect's level", "host": "crystalline InGaZnO₄, with Ga and Zn ordered in rows", "formula": "InGaZnO4", "space_group": "P2/m", "defect": "Li on a site of Zn next to N on a site of O", "symbol": "Li_Zn–N_O", "level": "(+3/+2)", "lies_on": "site 1 of O's 4 kinds (2 Ga and 2 Zn at a mean 1.99 Å in the crystal)", "method": "Every value is calculated by DFT, and not measured, in our plane-wave PAW DFT code. Each is under its method's name: the screened hybrid HSE06; DD-r²SCAN, which is r²SCAN with a share of 1/ε∞ = 0.247 of unscreened exact exchange; the middle-range hybrid HISS; or plain r²SCAN, whose gap is too narrow. The cell has 168 sites, on r²SCAN's lattice, with one mean-value k-point and smooth cutoffs centred on 510 eV (HSE06 and HISS) and 540 eV (DD-r²SCAN and r²SCAN). Each charge's start came from a search of many sites, shapes and spins in r²SCAN and HSE06, on an earlier build. HSE06 relaxed those starts. To find two states that a downhill path joins, one charge's structure is then given the other charge and relaxed. Each method relaxed both states at those spins, and followed each along the line through the minima, with closed shells kept unpolarised. Lower electronic states were searched for at both minima's structures, and not at the other points. The points take a looser SCF tolerance than the default, which moved a test's energy by under 0.2 meV. Where the carrier leaves its orbital on the defect, the difference of the two curves is extended as a straight line. Levels have Kumagai and Oba's correction (Phys. Rev. B 89, 195205), and count from that method's own band edges. The ions beyond the cell are added, as a second vibration that a point charge displaces, to the relaxation energies, Huang–Rhys factors, light, barriers and cross-sections. Cross-sections follow Alkauskas, Yan and Van de Walle (Phys. Rev. B 90, 075202), on each method's anharmonic curves. All take HSE06's electron–phonon coupling with the bands within 26 meV of the edge, uncorrected for the cell's charge, and a point charge's Sommerfeld factor at HSE06's harmonic mean mass. That analysis is by our own code. There is no spin–orbit coupling, dispersion term, vibrational entropy or narrowing of the gap by vibrations.", "lab_check": {"result": "This kind missed most of the marks that were set before it was compared with measurements. Only its levels passed. The figures are HSE06's, mostly for Si, Ge and GaN, and no gate oxide or silicon nitride was checked.", "levels": "Passed in HSE06 and DD-r²SCAN, and missed in the other two. 55 of 57 were found, and missed by 0.13 eV on average (10% of the gap), and by up to 0.67. DD-r²SCAN's missed by 0.13, HISS's by 0.18 and r²SCAN's by 0.28. Differences within a host missed by 0.14 eV, which is 90% of their mean size, though those over 0.2 eV had the right sign in 93% of pairs. The only three in oxides (Ga₂O₃ and ZnO) were all about 0.4 eV too shallow (34 to 71% of their depth). HSE06's gaps of GaN and AlN are 8% too narrow, and the other hybrids' 5 to 16% too wide. Oxides' gaps may be further off.", "relaxation_energies": "Missed. 20 were too large by 0.17 eV on average (53% of the measured mean), as an offset and not a factor, and the other hybrids' were larger still. In GaN about 0.07 eV of that comes from how the measured ones are defined. Changes within a host were good to 28%, and those over 0.1 eV had the right sign in 96% of pairs. Ten phonon energies were 37% too low, largely as they leave out the ions beyond the cell.", "light": "Missed. All 16 energies were too low, by 0.45 eV on average (17%; DD-r²SCAN's missed by 12% and HISS's by 11%) and by up to 1.3 in ZnO, though changes over 0.2 eV within a host all had the right sign. Ten widths in GaN were within 11% on average, but their order was unreliable.", "cross_sections": "Missed badly. 30 of 44 got a value. The 16 that release under three times their relaxation energy were off by a median factor of 10, and by up to 10⁵. The other 14 were off by a median factor of about 6,000, and by up to 10¹⁰ or more, nearly all too low, as were all 7 at attractive centres.", "barriers": "Missed. The cross-sections' own had a value for only 11, which missed by 0.02 eV on average, or as much as their size. Of the 16 classical barriers on the curves, 8 were under 0.1 eV, and the rest were 0.12 to 2.3 eV. So a high barrier or a small cross-section here doesn't show that the real capture is slow."}, "known_error": "A random sample, of 69 levels of 25 defects, was repeated in HSE06 in a cell about twice as large, at one k-point. In gaps over 2 eV the levels moved by 0.3% of the gap on average, the relaxation energies by 1.5% of their mean and the barriers by 5% of theirs. In narrower gaps those were 1.3%, 7% and 27%, the last mostly in a few cases. Cross-sections typically moved under twofold, but at worst by over 10⁵ (in Ge). By the later, fuller set of those repeats, about one in nine distances between the minima, and one in seven Huang–Rhys factors, moved by 10% or more. Searching 26 crossings in all coordinates changed their barriers by about 20% of their mean, and lowered 5 by over 0.1 eV. In a small cell, VASP's HSE06 repeated 172 sums of the two relaxation energies to 0.3% of their mean in the wider gaps, and to 0.5% in the narrower. In one more it ended in another electronic state, and was 55% higher. A barrier that rests on an extended curve is rough. Searching 61 defects again, with three times the random moves, found a lower state at 7 of their 183 stable charges (4%).", "definitions": "Q is the mass-weighted distance along the straight line from the higher charge's minimum (x = 0) to the lower's (x = 1). A charge's relaxation energy is its energy at the other's structure above its own minimum. Its phonon energy is from the cell's curvature along Q about that minimum, and its Huang–Rhys factor counts the phonons in its relaxation. A barrier on the curves is the least classical energy at which the two states meet, with the carrier at its band's edge. Tunnelling or a crossing off the line can make a real activation energy far lower, and a repulsive centre's field adds to it. Marcus's is (released − λ)²/4λ, for the mean relaxation energy λ, where the two are within twofold. A capture is inverted if it releases more than the final charge's relaxation energy. Light's energies are vertical ones, between the level and that band's edge. They're given where they lie in the gap and both charges keep the carrier on the defect, and don't show that it glows. A width is at half height, for a Gaussian. It takes one vibration along the line for all those in the cell, and so is narrower than they would give wherever soft and stiff ones both take part. A cross-section is for direct capture by many phonons alone, into one final structure, and is the coefficient over √(3kT/m), with the density-of-states mass. It leaves out capture through excited or hydrogen-like states, other vibrations, Auger capture and light, so a real one can be far larger. The carrier is taken to be in its band, though many oxides trap holes by themselves. A host's atom between the sites, with an empty site beside it, has sometimes just swung aside by about 1 Å, with its bonds whole. A small v is a vacancy.", "notes_with_values_in_HSE06_unless_they_name_another_method": ["Some of these results are doubtful; see the notes after them."], "band_gap_eV": {"HSE06": 3.02, "DD-r²SCAN": 4.08, "HISS": 4.04, "r²SCAN": 1.79}, "level_above_valence_band_eV": {"HSE06": 2.44, "DD-r²SCAN": 3.02, "HISS": 3.15, "r²SCAN": 1.43}, "distance_between_the_minima_u½Å": {"HSE06": 3.91, "DD-r²SCAN": 3.99, "HISS": 4.08, "r²SCAN": 3.96}, "longest_move_of_an_atom_Å": {"HSE06": 0.31, "DD-r²SCAN": 0.31, "HISS": 0.31, "r²SCAN": 0.32}, "part_of_each_relaxation_energy_from_ions_beyond_the_cell_eV": 0.26, "states": [{"charge": 3, "net_spin_μB": 1, "structure_in_HSE06": "One Li lies 0.93 Å from a 5-fold site of Zn, with 2 O at 1.74 to 1.80 Å, 1 N at 1.86 Å and 1 Ga at 2.59 Å. One N lies between the sites, with 2 O at 1.31 to 1.37 Å and 1 Li at 1.86 Å. A 4-fold site of O is empty, 1.74 Å from the Li and 2.21 Å from the N. Those two atoms are 1.86 Å apart.", "relaxation_energy_eV": {"HSE06": 1.44, "DD-r²SCAN": 1.56, "HISS": 1.65, "r²SCAN": 1.29}, "phonon_energy_meV": {"HSE06": 25, "DD-r²SCAN": 26, "HISS": 26, "r²SCAN": 23}, "Huang_Rhys_factor": {"HSE06": 51.0, "DD-r²SCAN": 54.0, "HISS": 57.0, "r²SCAN": 48.0}}, {"charge": 2, "net_spin_μB": 2, "structure_in_HSE06": "One Li lies 0.94 Å from a 5-fold site of Zn, with 2 O at 1.78 to 1.83 Å, 1 N at 1.86 Å and 1 Ga at 2.63 Å. One N lies between the sites, with 2 O at 1.31 to 1.38 Å and 1 Li at 1.86 Å. A 4-fold site of O is empty, 1.65 Å from the Li and 2.25 Å from the N. Those two atoms are 1.86 Å apart.", "relaxation_is_a_rough_one_from_an_extended_curve_in": "HSE06, DD-r²SCAN, HISS and r²SCAN", "relaxation_energy_eV": {"HSE06": 1.14, "DD-r²SCAN": 1.37, "HISS": 1.47, "r²SCAN": 0.97}, "phonon_energy_meV": {"HSE06": 25, "DD-r²SCAN": 27, "HISS": 27, "r²SCAN": 23}, "Huang_Rhys_factor": {"HSE06": 39.0, "DD-r²SCAN": 45.0, "HISS": 48.0, "r²SCAN": 35.0}}], "electron_capture": {"reaction": "Li_Zn–N_O(+3) + e⁻ → Li_Zn–N_O(+2)", "centre": "attractive", "energy_released_eV": {"HSE06": 0.58, "DD-r²SCAN": 1.06, "HISS": 0.9, "r²SCAN": 0.36}, "barrier_rests_on_an_extended_curve_in": "HSE06, DD-r²SCAN, HISS and r²SCAN", "barrier_on_the_curves_eV": {"HSE06": 0.08, "DD-r²SCAN": 0.02, "HISS": 0.06}, "Marcus's_barrier_eV": {"HSE06": 0.1, "DD-r²SCAN": 0.03, "HISS": 0.07, "r²SCAN": 0.13}, "absorbed_light_that_frees_the_carrier_eV": {"HSE06": 2.01, "DD-r²SCAN": 2.62, "HISS": 2.55, "r²SCAN": 1.65}, "doubts_on_the_cross_section": "A value over 1.7e-13 cm² passes what s-wave scattering allows at 300 K, so it only shows that the capture is very fast.", "direct_multiphonon_cross_section_at_300_K_cm²": {"HSE06": 9e-13, "DD-r²SCAN": 8.2e-12, "HISS": 1.7e-12, "r²SCAN": 3e-13}, "its_range_among_the_hybrids_in_decades": 1.0, "in_HSE06": {"coupling_eV_per_u½Å": 0.22, "coupling_taken_at": "Li_Zn–N_O(+2)", "Sommerfeld_factor_at_300_K": 21.0, "coefficient_at_300_K_cm³_per_s": 2.1e-05, "cross_section_cm²": {"150 K": 5.2e-13, "450 K": 1.1e-12}, "its_activation_energy_near_300_K_eV": 0.02}}, "hole_capture": {"reaction": "Li_Zn–N_O(+2) + h⁺ → Li_Zn–N_O(+3)", "centre": "repulsive", "energy_released_eV": {"HSE06": 2.44, "DD-r²SCAN": 3.02, "HISS": 3.15, "r²SCAN": 1.43}, "barrier_rests_on_an_extended_curve_in": "r²SCAN", "barrier_on_the_curves_eV": {"r²SCAN": 0.0}, "Marcus's_barrier_eV": {"HSE06": 0.26, "DD-r²SCAN": 0.41, "HISS": 0.4, "r²SCAN": 0.02}, "emitted_light_eV": {"HSE06": 1.01, "DD-r²SCAN": 1.47, "HISS": 1.5, "r²SCAN": 0.14}, "its_width_at_0_K_eV": {"HSE06": 0.51, "DD-r²SCAN": 0.53, "HISS": 0.54}, "doubts_on_the_cross_section": "A point charge overstates the repulsion of so heavy or weakly screened a carrier.", "direct_multiphonon_cross_section_at_300_K_cm²": {"HSE06": "under 1e-24", "DD-r²SCAN": "under 1e-24", "HISS": "under 1e-24"}, "in_HSE06": {"coupling_eV_per_u½Å": 0.0061, "coupling_taken_at": "Li_Zn–N_O(+2)", "Sommerfeld_factor_at_300_K": 1.3e-06}}, "agreement_between_methods": {"the_level_lies": {"in the gap's upper half": "HSE06, DD-r²SCAN, HISS and r²SCAN"}, "the_lower_barrier_on_the_curves_is": {"the electron's": "HSE06, DD-r²SCAN and HISS", "the hole's": "r²SCAN"}, "the_electron's_capture_is": {"not inverted": "HSE06, DD-r²SCAN, HISS and r²SCAN"}, "the_hole's_capture_is": {"inverted": "HSE06, DD-r²SCAN, HISS and r²SCAN"}, "range_of_λ_among_the_hybrids_as_percent_of_its_mean": 19}, "atoms_in_HSE06": {"orbital_that_takes_the_carrier": "By Löwdin's projections at x = 0.5 and one k-point, which can make like atoms differ, it has 26% on Ga1 (mostly p), 8% on Li1 (mostly s), 6% on O5 (mostly p), 5% on O7 (mostly p) and 5% on Zn1 (mostly s), and 12% on the half of the atoms that is furthest from the defect.", "bonds_and_near_distances_that_change_most_Å_from_+3_to_+2": ["Ga1–O5 1.961 → 2.148", "Zn3–O5 2.214 → 2.034", "O7–In2 2.386 → 2.234", "O5–Zn2 2.179 → 2.032", "In1–O7 2.315 → 2.203", "Ga1–O7 1.856 → 1.950"], "columns": "atom | place at x = 0, in Å from the defect's middle | move to x = 1, in Å | moments at x = 0 and 1, in μB | Bader charges likewise", "nearest_atoms": ["Li1 | 0.66 -0.49 0.47 | -0.01 0.09 -0.03 | 0.02 0.08 | 0.88 0.87", "N1 | -0.78 -0.66 -0.69 | -0.01 -0.04 -0.01 | 0.56 0.59 | 0.17 0.18", "O1 | -0.32 -0.90 -1.89 | 0.00 -0.05 0.00 | 0.20 0.21 | -0.81 -0.81", "O2 | -1.59 -1.64 -0.18 | -0.03 -0.04 -0.01 | 0.12 0.12 | -0.87 -0.88", "O3 | 1.87 -1.72 0.28 | -0.02 0.02 0.00 | 0.00 0.00 | -1.38 -1.38", "O4 | 0.16 -0.69 2.18 | 0.01 0.03 0.00 | 0.00 0.01 | -1.37 -1.38", "Zn1 | -1.78 2.13 -0.17 | 0.19 -0.07 0.02 | 0.01 0.11 | 1.34 1.28", "Ga1 | 2.00 2.24 -0.10 | -0.28 -0.12 -0.03 | 0.00 0.35 | 1.92 1.43", "O5 | 1.51 1.92 1.77 | 0.10 0.08 0.24 | 0.00 0.08 | -1.34 -1.33", "Ga2 | 0.05 1.12 2.62 | 0.05 0.03 0.03 | 0.00 0.03 | 1.95 1.94", "O6 | -1.45 2.02 1.96 | 0.02 0.01 0.06 | 0.00 0.02 | -1.32 -1.33", "Ga3 | 1.82 -1.74 2.42 | -0.01 0.02 -0.02 | 0.00 0.00 | 1.99 1.99", "Ga4 | -3.39 -0.77 -0.17 | 0.01 0.02 0.00 | 0.02 0.02 | 2.00 2.00", "O7 | 1.63 2.01 -1.90 | 0.07 0.07 -0.17 | 0.00 0.07 | -1.32 -1.32", "Zn2 | 3.42 1.13 2.47 | -0.03 0.03 0.02 | 0.00 0.01 | 1.35 1.36", "Zn3 | 1.76 4.01 2.44 | 0.00 -0.04 0.02 | 0.00 0.01 | 1.36 1.36", "In1 | 3.37 1.10 -3.13 | 0.00 0.02 -0.02 | 0.00 0.01 | 1.98 1.98", "In2 | 1.73 4.02 -3.18 | 0.01 -0.01 -0.01 | 0.00 0.01 | 1.98 1.98"]}, "curves_in_HSE06": {"columns": "x | Q in u½Å | the cell's energy in eV above its own minimum, of Li_Zn–N_O(+3) | of Li_Zn–N_O(+2). Brackets mark a point that the curve leaves out, as one charge's electrons are changing their state there or before it, and a dash one that wasn't obtained.", "points": ["-1.58 | -6.19 | 2.597 | (3.099)", "-1.14 | -4.48 | 1.390 | (1.915)", "-0.73 | -2.87 | 0.589 | (1.126)", "-0.35 | -1.35 | 0.135 | (0.665)", "0.00 | 0.00 | 0.000 | (0.476)", "0.25 | 0.98 | 0.073 | (0.386)", "0.50 | 1.96 | 0.293 | 0.228", "0.75 | 2.94 | 0.662 | 0.067", "1.00 | 3.91 | 1.174 | 0.000", "1.37 | 5.37 | 2.176 | 0.175", "1.68 | 6.59 | 3.188 | 0.607", "2.03 | 7.95 | (4.276) | 1.396", "2.40 | 9.41 | – | 2.587"]}, "host_crystal": {"primitive_cell_Å": ["6.6346 0.0248 0.0275", "-1.6479 2.8543 0.0000", "1.6985 0.9806 8.6074"], "supercell_matrix": [[-2, -3, 1], [0, 3, -1], [-1, -3, -1]], "nearest_image_Å": 13.2, "means_over_directions_in_r²SCAN": {"optical_permittivity": 4.05, "static_permittivity": 11.9, "mean_longitudinal_optical_phonon_meV": 70}, "masses_of_one_band_and_valley_in_HSE06": {"electron": {"density_of_states": 0.25, "harmonic_mean": 0.25}, "hole": {"density_of_states": 2.1, "harmonic_mean": 1.7}}}, "notes_on_the_results": {"notes_with_values_in_HSE06_unless_they_name_another_method": ["This Li_Zn–N_O(+2) lies 0.83 eV above the lowest that was found at that charge, which lies on site 3 of O's 4 kinds (2 Ga and 2 Zn at a mean 2.03 Å in the crystal). The level between the two charges' lowest states, which needs a change of site, is at 1.61 eV from the valence band's edge.", "Li_Zn–N_O(+2) is never the lowest charge (a negative U), by at least 0.32 eV: +3 and -1 are equal at 1.29 eV from the valence band's edge, though their lowest states and its own aren't all on one kind of site."]}, "run_times": ["HSE06 relaxation and search for lower electronic states in our DFT code, 4 runs (168 atoms): 28 to 73 s each on one H100.", "HSE06 in our DFT code: both charges' relaxations, the points of both curves, and the searches for lower electronic states (168 atoms): 262 s on one H100.", "HSE06 relaxation of the perfect supercell, and band edges in the primitive cell, in our DFT code (168 atoms): 20 s on one H200.", "HSE06 electron–phonon couplings with the band edges in our DFT code (168 atoms): 108 s on one H100.", "DD-r²SCAN in our DFT code: both charges' relaxations, the points of both curves, and the searches for lower electronic states (168 atoms): 345 s on one H100.", "DD-r²SCAN relaxation of the perfect supercell, and band edges in the primitive cell, in our DFT code (168 atoms): 27 s on one H200.", "HISS in our DFT code: both charges' relaxations, the points of both curves, and the searches for lower electronic states (168 atoms): 352 s on one H100.", "HISS relaxation of the perfect supercell, and band edges in the primitive cell, in our DFT code (168 atoms): 41 s on one H200.", "r²SCAN in our DFT code: both charges' relaxations, the points of both curves, and the searches for lower electronic states (168 atoms): 1,373 s on 32 vCPUs (AMD EPYC 9755).", "r²SCAN relaxation of the perfect supercell, and band edges in the primitive cell, in our DFT code (168 atoms): 18 s on 32 vCPUs (AMD EPYC)."]}